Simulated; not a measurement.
{"formula": "Sc3Rh5B2", "space_group": "P4/mbm", "property": "orbital make-up of the electronic states", "method": {"name": "r²SCAN, with Löwdin's projections of the states", "program": "our DFT code", "known_error": "In our tests on 61 crystals, our DFT code and VASP agreed within 0.05 eV on a centre and 1 point on a share nine times in ten, but another choice of orbitals often changes a share by 10 to 60% of itself, and typically moves a centre by 0.1 eV, or by 0.3 for an early metal's d and 0.7 for a metal's p."}, "notes": ["Our DFT code projects the states on free atoms' orbitals, made orthogonal by Löwdin's method, and our own script averages over energy, so counts and shares are approximate.", "A shell's centre is the mean energy of the middle 80% of its filled states, over all its element's atoms, and its marks are the means around their 10% and 90% points. Its count includes its share of the bonds, so a formally empty shell has one too.", "Energies are from the Fermi level, and states are counted down to −12 eV, or −17 for Sc 3d and B 2p. A shell may have gaps between its marks, so its centre is a mean and needn't be a level. Weight in a distant band can pull a mark far out, and the centre too.", "Densities of states are of both spins, and are converged to about 5%, except beside narrow peaks and in dips. Those at the Fermi level are averaged over about 0.1 eV, so beside a steep edge they take in its tail.", "The rest of the states lies in shells that aren't named, such as most elements' outer s, or in no orbital, as between the atoms. Most metals' empty p shells aren't projected on, so their neighbours' counts and shares take in part of that weight.", "The d shell of Sc is wide enough to take in part of the neighbours' states, so its weight in the filled states and at the Fermi level can be too high."], "values": {"filled_shells": {"Sc 3d": {"electrons_per_atom": 1.8, "centre_eV": -2.44, "lower_mark_eV": -4.9, "upper_mark_eV": -0.5}, "Rh 4d": {"electrons_per_atom": 8.3, "centre_eV": -3.06, "lower_mark_eV": -5.3, "upper_mark_eV": -1.4}, "B 2p": {"electrons_per_atom": 2.5, "centre_eV": -4.38, "lower_mark_eV": -6.1, "upper_mark_eV": -1.0}}, "states_at_the_fermi_level_per_eV_per_atom": 0.36, "mean_states_per_eV_per_atom_in_ranges_from_the_fermi_level": {"−1.5 to 0 eV": 0.52, "−0.3 to 0 eV": 0.4, "0 to 0.3 eV": 0.21, "0 to 1.5 eV": 0.47}, "shares_at_the_fermi_level_percent": {"Rh 4d": 41, "Sc 3d": 27, "B 2p": 13, "the rest": 19}, "states_at_the_fermi_level_per_eV_per_atom_of_its_element": {"Sc 3d": 0.32, "Rh 4d": 0.29, "B 2p": 0.23}}, "structure": {"cell": {"a": 9.447, "c": 3.091}, "sites": [["Sc", "2a", 0, 0, 0], ["Sc", "4g", 0.1747, 0.6747, 0], ["Rh", "2c", 0, 0.5, 0.5], ["Rh", "8j", 0.0714, 0.2231, 0.5], ["B", "4g", 0.3772, 0.8772, 0]], "relaxed_in": "r²SCAN", "starting_structure": "a measured one from the Crystallography Open Database"}, "ground_state": {"method": "r²SCAN", "program": "our DFT code", "energy_above_hull_meV_per_atom": 0, "magnetic_order": "none"}, "notes_on_the_results": {"notes": ["Within 1.5 eV of the Fermi level the density of states, per eV and atom and averaged over about 0.1 eV, is highest (1.17) at the upper end of that range. Within 1.5 eV of the Fermi level it is lowest (0.15) at +0.25 eV."]}, "run_times": {"this_property": ["Our DFT code, r²SCAN single point with density of states (20 atoms, 192 k-points, 1,029-point k-mesh for the density of states): 27 s on 16 vCPUs (AMD EPYC)."]}}